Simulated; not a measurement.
{"material": "amorphous SiO₂/largely crystalline HfO₂ with an oxide layer of Ho", "family": "dipole layers between amorphous silica and largely crystalline hafnia", "design": {"dopant": "Ho", "codopant": null, "share": 50}, "added_cations_1e14_per_cm2": {"Ho": 7.26}, "method": "Learned potentials made this structure. NEP89 quenched the two films, and PET-MAD relaxed them, and then, with every mass set to 25 u, melted the middle of the stack at 5000 K, held it at 3200 K for 4.5 ps, cooled it to 1400 K in 9 ps and then to 100 K, and relaxed it. r²SCAN in our DFT code at 500 eV (PAW, Γ point, dipole correction) then relaxed it for up to 12 steps, towards 0.12 eV/Å. Atoms tagged 0 stayed where the potentials put them, and those tagged 2 moved as one body. The undoped stacks' and crystalline oxides' values were calculated beforehand in our DFT code, with the same PAW files. A threshold shift is the vacuum step of a blank, which is the same stack with a layer of HfO₂, less this stack's. The learned potential is poor for open 4f shells, so it melted Y in place of Ho, and only the DFT relaxation tells the two apart. There Ho is trivalent, with its 4f electrons held in the core, so their levels are left out of the gap.", "check_against_measurements": "This method missed its check: for six elements, differences between mean shifts were 0.32 V off, where 0.25 was allowed and predicting no change gives 0.44. That supports a large change's direction, and not its size. The other quantities are unchecked. No measured shift was compared for Ho.", "limits": "There is no silicon channel, gate metal or fixed charge, and the layer was put at the interface by hand. The potentials have no explicit long-range electrostatics. PET-MAD's energies favour large dipoles more than r²SCAN's do, so it probably exaggerates differences between layers. The slab's free faces can set its gap. The melt's height is fixed by an assumed volume for each oxide, which the added thickness mostly repeats.", "note": "This is one small glass. Its step scatters from glass to glass by 0.6 to 1.2 V, depending on the layer, so only the mean of many is a prediction. A state's shares are as our DFT code divides it among the atoms, and another division would give other shares.", "caution": "Some of these results are doubtful; see the notes after them.", "zero_of_the_shifts": "The blank only adds HfO₂ to HfO₂, which should shift nothing, yet its vacuum step lies 0.26 ± 0.05 V from that of the stack with no layer, for an unknown cause. So the zero of these shifts is unsure by about that much, and those from the blank were mostly more negative than the measured ones.", "threshold_shift_of_all_cells_V": {"mean": -0.288, "standard_error": 0.065, "cells": 128, "mean_from_the_stack_with_no_layer": -0.023}, "r2SCAN": {"vacuum_step_hafnia_less_silica_eV": -1.33, "slab_gap_eV": 4.126, "highest_filled_state_shares": {"O": 0.94, "Si": 0.01, "Hf": 0.01, "Ho": 0.04}, "lowest_empty_state_shares": {"O": 0.53, "Si": 0.01, "Hf": 0.41, "Ho": 0.05}, "threshold_shift_V": -0.254, "largest_force_left_eV_per_angstrom": 0.075, "dopants": {"Ho": {"effective_coordination_number": 5.49, "oxygen_bond_angstrom": 2.249, "share_of_its_oxygens_on_Si": 0.52, "share_of_its_oxygens_on_Hf": 0.48}}, "Si_O_Si_bridges": 41, "oxygens_on_one_Si": 14, "O_O_bonds": 0}, "structure_from_the_learned_potentials": {"cell_angstrom": [10.5, 10.5, 29.0], "elements": "O O Si O O O O Si O O O Si O O O Si O Si Si O O O O O O O Si O Si Si O O O Si O O Si O Si O Si O O O O Si O O Si O Si O O O O Si O O Si O O Si Si O O Si Si O Si Si O O O Hf O Hf O Hf Hf Hf Hf Hf O O O O O Hf O O O O O O O Hf O Hf O Hf O Hf O O Hf O Hf O Hf O O O Hf O O O O Hf O O O O O Hf O Hf Hf O O O Hf O Hf O O O O Hf O Hf O O O O O Ho O O Ho Ho O O Ho Ho O O O Ho O O O Ho Ho O", "tags": "01110110011110011111010011011001010100000110011000001100011110110000110111122212122222121112121122212221112212111122212212121121121111112222212111111111111111111111", "positions_angstrom": [[8.967, 6.445, 8.229], [8.044, 10.156, 15.633], [3.164, 3.782, 11.701], [4.924, 6.763, 9.812], [9.405, 0.626, 8.115], [9.82, 4.341, 12.946], [9.483, 5.177, 10.404], [9.169, 3.607, 6.36], [5.308, 5.463, 5.401], [3.321, 1.23, 14.815], [3.587, 7.982, 11.726], [7.464, 6.802, 11.837], [1.064, 7.694, 11.296], [7.286, 8.563, 7.992], [1.901, 3.538, 7.642], [0.58, 0.278, 12.086], [8.185, 0.243, 10.519], [2.062, 4.387, 9.052], [9.488, 10.433, 9.57], [2.702, 9.312, 9.571], [4.008, 9.13, 7.481], [3.69, 4.63, 9.072], [6.119, 5.39, 7.834], [0.86, 5.498, 8.902], [3.961, 2.518, 11.105], [5.684, 1.873, 17.827], [3.455, 10.267, 8.477], [4.896, 0.097, 11.589], [2.26, 8.678, 10.973], [6.698, 5.622, 6.282], [3.082, 10.198, 5.32], [0.206, 0.441, 10.493], [2.336, 0.606, 7.653], [9.412, 10.228, 16.485], [7.866, 4.524, 5.935], [0.807, 1.592, 12.917], [9.377, 0.523, 6.488], [7.292, 7.122, 5.926], [1.704, 3.716, 6.039], [3.676, 7.601, 5.186], [1.979, 0.696, 6.058], [10.036, 9.801, 12.903], [5.892, 7.102, 12.22], [3.804, 6.419, 7.366], [4.608, 0.813, 9.0], [2.865, 2.835, 14.816], [2.052, 10.032, 11.914], [8.884, 2.026, 6.036], [8.414, 7.812, 8.903], [9.402, 3.874, 7.945], [4.685, 5.792, 8.557], [0.396, 0.261, 5.91], [1.905, 3.883, 10.624], [2.928, 3.505, 13.303], [2.661, 4.949, 5.476], [9.754, 5.168, 8.85], [0.123, 4.007, 5.678], [7.537, 5.18, 11.941], [7.76, 1.642, 11.29], [3.901, 5.269, 11.768], [7.736, 7.41, 10.347], [7.172, 8.71, 6.358], [8.923, 4.353, 11.646], [6.37, 2.046, 10.599], [8.358, 9.813, 5.99], [4.127, 9.036, 5.865], [3.829, 6.07, 5.783], [2.122, 2.226, 5.482], [4.56, 6.697, 11.391], [4.922, 1.321, 10.572], [5.762, 9.239, 5.692], [9.6, 8.851, 9.243], [9.016, 7.306, 17.953], [7.226, 3.2, 18.529], [1.33, 3.219, 15.361], [3.841, 9.366, 22.279], [0.339, 5.485, 23.759], [2.088, 1.53, 23.383], [3.856, 8.398, 18.336], [7.336, 4.122, 22.289], [5.512, 5.785, 19.702], [2.089, 6.782, 23.387], [9.079, 5.532, 21.808], [7.341, 7.93, 23.814], [9.077, 0.282, 21.796], [0.339, 7.928, 23.81], [3.919, 9.627, 20.008], [0.338, 4.119, 22.285], [7.406, 9.644, 20.176], [8.992, 9.94, 18.09], [7.255, 1.701, 20.001], [5.592, 8.252, 21.999], [0.001, 9.002, 16.367], [2.088, 5.531, 21.804], [8.921, 3.804, 15.703], [0.338, 8.374, 18.445], [7.336, 2.677, 23.812], [7.338, 9.368, 22.28], [9.085, 3.006, 21.996], [9.127, 5.692, 19.67], [9.088, 8.252, 21.996], [0.338, 9.367, 22.281], [7.333, 0.235, 23.754], [0.268, 4.419, 20.123], [7.344, 8.317, 18.658], [0.195, 9.612, 20.092], [9.084, 1.531, 23.382], [5.587, 3.005, 21.998], [2.157, 0.606, 19.624], [5.59, 5.534, 21.806], [3.926, 1.7, 19.799], [3.744, 6.864, 19.806], [9.243, 5.578, 16.287], [0.213, 5.096, 17.413], [3.84, 0.232, 23.752], [2.09, 3.002, 21.993], [0.339, 2.675, 23.805], [9.122, 0.733, 19.734], [5.586, 0.282, 21.794], [3.839, 7.927, 23.81], [7.332, 4.343, 20.211], [2.089, 8.252, 21.995], [7.37, 6.88, 20.018], [5.59, 6.781, 23.392], [5.524, 4.423, 18.209], [3.914, 3.119, 18.248], [5.587, 1.528, 23.382], [3.932, 9.378, 16.527], [3.833, 4.347, 20.136], [0.331, 0.234, 23.752], [5.63, 0.555, 19.7], [8.231, 4.899, 18.007], [2.043, 5.651, 19.661], [5.913, 9.765, 18.139], [0.352, 6.909, 19.8], [0.446, 1.635, 19.637], [7.336, 5.485, 23.77], [9.088, 6.782, 23.392], [3.836, 2.674, 23.812], [3.839, 4.119, 22.286], [2.086, 0.28, 21.8], [2.39, 1.675, 17.782], [3.839, 5.484, 23.761], [5.633, 7.274, 18.169], [7.883, 1.372, 12.895], [1.986, 5.484, 16.187], [0.225, 6.305, 15.083], [2.13, 7.137, 17.823], [0.351, 7.772, 13.363], [0.418, 2.84, 17.635], [8.383, 7.582, 12.939], [2.076, 8.823, 14.335], [3.862, 9.842, 13.305], [5.611, 0.209, 16.171], [8.897, 2.145, 18.195], [3.732, 3.661, 15.944], [5.778, 9.798, 14.262], [7.744, 9.733, 13.386], [1.977, 9.624, 18.242], [10.345, 1.02, 16.146], [8.749, 2.871, 11.004], [1.948, 10.236, 15.996], [9.87, 2.59, 14.152], [2.359, 4.385, 18.099]]}, "structure_after_r2SCAN": {"cell_angstrom": [10.5, 10.5, 29.0], "elements": "O O Si O O O O Si O O O Si O O O Si O Si Si O O O O O O O Si O Si Si O O O Si O O Si O Si O Si O O O O Si O O Si O Si O O O O Si O O Si O O Si Si O O Si Si O Si Si O O O Hf O Hf O Hf Hf Hf Hf Hf O O O O O Hf O O O O O O O Hf O Hf O Hf O Hf O O Hf O Hf O Hf O O O Hf O O O O Hf O O O O O Hf O Hf Hf O O O Hf O Hf O O O O Hf O Hf O O O O O Ho O O Ho Ho O O Ho Ho O O O Ho O O O Ho Ho O", "tags": "01110110011110011111010011011001010100000110011000001100011110110000110111122212122222121112121122212221112212111122212212121121121111112222212111111111111111111111", "positions_angstrom": [[8.967, 6.445, 8.229], [7.985, 10.158, 15.266], [3.146, 3.759, 11.636], [4.936, 6.768, 9.795], [9.405, 0.626, 8.115], [9.719, 4.179, 12.921], [9.499, 5.193, 10.413], [9.169, 3.607, 6.36], [5.308, 5.463, 5.401], [3.247, 1.097, 14.549], [3.544, 7.939, 11.663], [7.438, 6.766, 11.8], [0.994, 7.699, 11.274], [7.286, 8.563, 7.992], [1.901, 3.538, 7.642], [0.597, 0.281, 12.01], [8.163, 0.214, 10.497], [2.054, 4.385, 9.033], [9.481, 10.42, 9.549], [2.683, 9.283, 9.533], [4.008, 9.13, 7.481], [3.681, 4.638, 9.071], [6.119, 5.39, 7.834], [0.86, 5.498, 8.902], [3.956, 2.488, 11.088], [5.573, 1.694, 17.5], [3.455, 10.267, 8.477], [4.976, 0.088, 11.572], [2.208, 8.642, 10.922], [6.698, 5.622, 6.282], [3.082, 10.198, 5.32], [0.201, 0.464, 10.432], [2.336, 0.606, 7.653], [9.334, 10.099, 16.134], [7.866, 4.524, 5.935], [0.851, 1.599, 12.824], [9.377, 0.523, 6.488], [7.292, 7.122, 5.926], [1.704, 3.716, 6.039], [3.676, 7.601, 5.186], [1.979, 0.696, 6.058], [9.995, 9.858, 12.817], [5.868, 7.067, 12.201], [3.804, 6.419, 7.366], [4.608, 0.813, 9.0], [2.76, 2.682, 14.625], [2.051, 10.022, 11.832], [8.884, 2.026, 6.036], [8.414, 7.812, 8.903], [9.402, 3.874, 7.945], [4.685, 5.792, 8.557], [0.396, 0.261, 5.91], [1.886, 3.846, 10.581], [2.857, 3.514, 13.217], [2.661, 4.949, 5.476], [9.754, 5.168, 8.85], [0.123, 4.007, 5.678], [7.508, 5.145, 11.883], [7.739, 1.666, 11.179], [3.9, 5.24, 11.723], [7.702, 7.418, 10.33], [7.172, 8.71, 6.358], [8.896, 4.308, 11.59], [6.357, 2.074, 10.495], [8.358, 9.813, 5.99], [4.127, 9.036, 5.865], [3.829, 6.07, 5.783], [2.122, 2.226, 5.482], [4.542, 6.675, 11.358], [4.93, 1.309, 10.552], [5.762, 9.239, 5.692], [9.604, 8.838, 9.249], [8.91, 7.134, 17.544], [7.126, 3.015, 18.159], [1.233, 3.055, 15.188], [3.728, 9.153, 21.9], [0.227, 5.271, 23.38], [1.976, 1.316, 23.004], [3.743, 8.203, 17.95], [7.224, 3.909, 21.91], [5.417, 5.604, 19.328], [1.977, 6.568, 23.008], [8.967, 5.319, 21.428], [7.229, 7.716, 23.435], [8.964, 0.068, 21.417], [0.226, 7.714, 23.431], [3.818, 9.421, 19.618], [0.226, 3.905, 21.906], [7.31, 9.441, 19.806], [8.904, 9.76, 17.714], [7.141, 1.509, 19.644], [5.479, 8.038, 21.619], [-0.109, 8.86, 15.93], [1.975, 5.318, 21.425], [8.789, 3.551, 15.509], [0.227, 8.168, 18.048], [7.224, 2.464, 23.433], [7.226, 9.154, 21.9], [8.973, 2.792, 21.616], [9.03, 5.486, 19.289], [8.975, 8.038, 21.616], [0.225, 9.154, 21.902], [7.221, 0.022, 23.374], [0.148, 4.205, 19.745], [7.249, 8.116, 18.289], [0.073, 9.388, 19.708], [8.972, 1.318, 23.002], [5.474, 2.792, 21.619], [2.062, 0.402, 19.265], [5.478, 5.32, 21.427], [3.818, 1.499, 19.46], [3.638, 6.677, 19.434], [9.1, 5.375, 15.942], [0.053, 4.929, 17.115], [3.728, 0.019, 23.373], [1.978, 2.789, 21.614], [0.226, 2.462, 23.426], [9.013, 0.539, 19.377], [5.473, 0.069, 21.415], [3.727, 7.713, 23.431], [7.234, 4.143, 19.839], [1.976, 8.039, 21.616], [7.274, 6.69, 19.65], [5.478, 6.568, 23.013], [5.412, 4.242, 17.859], [3.8, 2.946, 17.909], [5.474, 1.314, 23.003], [3.864, 9.3, 16.209], [3.725, 4.162, 19.771], [0.218, 0.021, 23.373], [5.53, 0.366, 19.336], [8.05, 4.774, 17.647], [1.936, 5.477, 19.306], [5.868, 9.585, 17.775], [0.239, 6.717, 19.414], [0.353, 1.421, 19.312], [7.223, 5.272, 23.39], [8.975, 6.569, 23.012], [3.723, 2.461, 23.433], [3.726, 3.905, 21.907], [1.973, 0.066, 21.42], [2.278, 1.474, 17.448], [3.726, 5.271, 23.382], [5.526, 7.095, 17.801], [7.847, 1.407, 12.782], [1.828, 5.267, 15.88], [0.135, 6.154, 14.831], [2.031, 6.937, 17.452], [0.262, 7.806, 13.343], [0.327, 2.69, 17.383], [8.358, 7.562, 12.882], [2.039, 8.742, 14.152], [3.842, 9.708, 13.206], [5.589, 0.065, 15.892], [8.816, 1.99, 17.898], [3.653, 3.461, 15.753], [5.771, 9.58, 14.047], [7.638, 9.714, 13.06], [1.86, 9.419, 17.874], [10.297, 0.89, 15.907], [8.738, 2.866, 10.844], [1.866, 10.179, 15.753], [9.72, 2.348, 13.996], [2.2, 4.174, 17.79]]}, "notes_on_the_results": {"known_limit": "Where our DFT code holds a lanthanide's 4f shell in the core, it uses pslibrary's PAW files with an added f projector. That projector was set by agreement with VASP, so a repeat in VASP isn't wholly independent. "}, "run_times": ["melt and quench of 2 cells with the learned potential PET-MAD, 64 runs (164 atoms): 2,412 to 5,199 s each on 4 vCPUs (AMD EPYC, Intel Xeon).", "r²SCAN relaxation in our DFT code, 128 runs (164 atoms): 117 to 1,041 s each on 16 vCPUs (AMD EPYC, Intel Xeon).", "HSE06 single point in our DFT code, 4 runs (164 atoms): 493 to 879 s each on 16 vCPUs (AMD EPYC, Intel Xeon)."]}